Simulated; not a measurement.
{"formula": "Sr2AuZn4Si3", "space_group": "P-4m2", "property": "orbital make-up of the electronic states", "method": {"name": "r²SCAN, with Löwdin's projections of the states", "program": "our DFT code", "known_error": "In our tests on 61 crystals, our DFT code and VASP agreed within 0.05 eV on a centre and 1 point on a share nine times in ten, but another choice of orbitals often changes a share by 10 to 60% of itself, and typically moves a centre by 0.1 eV, or by 0.3 for an early metal's d and 0.7 for a metal's p."}, "notes": ["Our DFT code projects the states on free atoms' orbitals, made orthogonal by Löwdin's method, and our own script averages over energy, so counts and shares are approximate.", "A shell's centre is the mean energy of the middle 80% of its filled states, over all its element's atoms, and its marks are the means around their 10% and 90% points. Its count includes its share of the bonds, so a formally empty shell has one too.", "In our tests against measurement (in arXiv:1505.05245 and arXiv:2007.11150), r²SCAN put the d states of Zn and Cd 1.6 to 3.2 eV too high.", "Energies are from the Fermi level, and states are counted down to −12 eV, or −17 for Zn 3d and Si 3p. A shell may have gaps between its marks, so its centre is a mean and needn't be a level. Weight in a distant band can pull a mark far out, and the centre too.", "Densities of states are of both spins, and are converged to about 5%, except beside narrow peaks and in dips. Those at the Fermi level are averaged over about 0.1 eV, so beside a steep edge they take in its tail.", "The rest of the states lies in shells that aren't named, such as most elements' outer s, or in no orbital, as between the atoms. Most metals' empty p shells aren't projected on, so their neighbours' counts and shares take in part of that weight.", "The empty d shell of Sr is projected on for the shares, and not for the counts.", "The d shell of Sr is wide enough to take in part of the neighbours' states, so its weight at the Fermi level can be too high.", "These states are calculated without spin–orbit coupling, which would split Au 5d."], "values": {"filled_shells": {"Au 5d": {"electrons_per_atom": 9.7, "centre_eV": -4.85, "lower_mark_eV": -6.5, "upper_mark_eV": -3.5}, "Zn 3d": {"electrons_per_atom": 10.0, "centre_eV": -7.67, "lower_mark_eV": -8.0, "upper_mark_eV": -7.2}, "Si 3p": {"electrons_per_atom": 4.0, "centre_eV": -2.79, "lower_mark_eV": -6.4, "upper_mark_eV": -0.8}}, "states_at_the_fermi_level_per_eV_per_atom": 0.27, "mean_states_per_eV_per_atom_in_ranges_from_the_fermi_level": {"−1.5 to 0 eV": 0.34, "−0.3 to 0 eV": 0.3, "0 to 0.3 eV": 0.28, "0 to 1.5 eV": 0.21}, "shares_at_the_fermi_level_percent": {"Si 3p": 40, "Sr 4d": 25, "Au 5d": 3, "Zn 3d": 2, "the rest": 31}, "states_at_the_fermi_level_per_eV_per_atom_of_its_element": {"Sr 4d": 0.33, "Au 5d": 0.07, "Zn 3d": 0.013, "Si 3p": 0.35}}, "structure": {"cell": {"a": 4.254, "c": 10.682}, "sites": [["Sr", "2g", 0, 0.5, 0.2539], ["Au", "1a", 0, 0, 0], ["Zn", "1c", 0.5, 0.5, 0.5], ["Zn", "1d", 0, 0, 0.5], ["Zn", "2g", 0, 0.5, 0.862], ["Si", "1b", 0.5, 0.5, 0], ["Si", "2g", 0, 0.5, 0.6316]], "relaxed_in": "r²SCAN", "starting_structure": "a calculated one from the Alexandria database"}, "ground_state": {"method": "r²SCAN", "program": "our DFT code", "energy_above_hull_meV_per_atom": 77, "magnetic_order": "none"}, "notes_on_the_results": {"notes": ["Within 1.5 eV of the Fermi level the density of states, per eV and atom and averaged over about 0.1 eV, is highest (0.42) at the lower end of that range. Within 1.5 eV of the Fermi level it is lowest (0.13) at +0.85 eV."]}, "run_times": {"this_property": ["Our DFT code, r²SCAN single point with density of states, 2 runs (10 atoms, 256 k-points, 1,536-point k-mesh for the density of states): 26 to 32 s each on 16 vCPUs (AMD EPYC).", "Of these, the runs added for the analysis of the shells (methods run: r²SCAN) used 6.9 vCPU-minutes.", "Of these, the runs added for the analysis of the Fermi level (methods run: r²SCAN) used 8.5 vCPU-minutes.", "A calculation may also rest on runs that weren't added for it."]}}